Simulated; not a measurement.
{"formula": "KCa2Fe4As4F2", "space_group": "I4/mmm", "property": "vacancy", "of": {"defect": "Fe vacancy", "charge": 0}, "method": {"name": "r²SCAN supercell, relaxed in a fixed cell", "program": "dft", "known_error": "In 25 pure metals the vacancy's energy was 0.3 eV from the measured one on average and up to 1.1 eV off; no alloy or metallic compound was checked, and of magnetic compounds only two oxides, whose O vacancies were 0.3 and 0.9 eV too high."}, "notes": ["The remaining notes are on the crystal's structure and ground state.", "In square sheets of Fe in tetrahedra, r²SCAN gives moments that are too large, and often a gap. Real crystals with such sheets are mostly metals, with smaller moments or, as in FeSe and LiFeAs, no magnetic order.", "r²SCAN can give a metal moments that are too large, or that the real one lacks, and can choose the wrong order."], "caution": "The crystal's structure or ground state is in some doubt; see the notes after the results.", "values": {"formation_energy_with_its_atom_put_in_its_element_eV": null, "element_as": null, "change_of_net_moment_muB": null}, "structure": {"cell": {"a": 3.905, "c": 31.34}, "sites": [["K", "2a", 0, 0, 0], ["Ca", "4e", 0, 0, 0.2912], ["Fe", "8g", 0, 0.5, 0.1119], ["As", "4e", 0, 0, 0.1591], ["As", "4e", 0, 0, 0.4336], ["F", "4d", 0, 0.5, 0.25]], "relaxed_in": "r²SCAN", "starting_structure": "a calculated one from the Open Quantum Materials Database"}, "ground_state": {"method": "r²SCAN", "program": "dft", "energy_above_hull_meV_per_atom": 18, "magnetic_order": "antiferromagnetic"}, "notes_on_the_results": {"notes": ["Its energy isn't settled. The crystal itself has a lower form, into which the defect lets it relax. With the atom put back, the supercell of 104 atoms relaxes to 2 meV per atom under the crystal, or 0.25 eV in all. There Fe has moved furthest, by 0.11 Å, and to within 0.1 Å the space group is Fmm2. In a metal, so small a gain may come from the sampling of k-points. In a supercell of 104 atoms that repeats every 11.2 Å, the calculation gave 1.01 eV for the vacancy, against ferromagnetic bcc Fe (space group Im-3m). The vacancy is set against the supercell relaxed without it, which lies 0.25 eV under the undistorted crystal. The cell's net moment changed by 3.43 μB. A lone vacancy's energy in this crystal may be very different, so nothing here counts as a value. A learned potential (PET-OMat) gave DFT its first guess.", "The remaining notes are on the crystal's structure and ground state.", "In its magnetic order, a distortion strains the crystal by up to 1.5%, which is averaged out in the structure that is given."]}, "run_times": {"this_property": ["The learned potential PET-OMat, relaxations of a supercell with a vacancy (103 atoms, 1 defect position): 52 s on 16 vCPUs (AMD EPYC).", "r²SCAN relaxation in a fixed cell, 3 runs (15 k-points, spin-polarised): from 7.6 min (104 atoms, 5 steps) to 35 min (103 atoms, 17 steps) on 16 vCPUs (AMD EPYC), summing to 59 min.", "r²SCAN single point, 3 runs (spin-polarised): from 22 s (26 atoms, 60 k-points) to 6.6 min (103 atoms, 15 k-points) on 16 vCPUs (AMD EPYC), summing to 10 min.", "r²SCAN single point, 2 runs (75 k-points, spin-polarised): 15 min (103 atoms) and 16 min (104 atoms) on 32 vCPUs.", "Together these used 35 vCPU-hours.", "Its runs, timed or not, include those on the perfect crystal, but not any shared ones behind its element's energy."]}}